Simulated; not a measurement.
{"formula": "Ca5Ga2Si", "space_group": "I4/mcm", "property": "orbital make-up of the electronic states", "method": {"name": "r²SCAN, with Löwdin's projections of the states", "program": "our DFT code", "known_error": "In our tests on 61 crystals, our DFT code and VASP agreed within 0.05 eV on a centre and 1 point on a share nine times in ten, but another choice of orbitals often changes a share by 10 to 60% of itself, and typically moves a centre by 0.1 eV, or by 0.3 for an early metal's d and 0.7 for a metal's p."}, "notes": ["Our DFT code projects the states on free atoms' orbitals, made orthogonal by Löwdin's method, and our own script averages over energy, so counts and shares are approximate.", "A shell's centre is the mean energy of the middle 80% of its filled states, over all its element's atoms, and its marks are the means around their 10% and 90% points. Its count includes its share of the bonds, so a formally empty shell has one too.", "Energies are from the Fermi level, and states are counted down to −17 eV. A shell may have gaps between its marks, so its centre is a mean and needn't be a level. Weight in a distant band can pull a mark far out, and the centre too.", "Densities of states are of both spins, and are converged to about 5%, except beside narrow peaks and in dips. Those at the Fermi level are averaged over about 0.1 eV, so beside a steep edge they take in its tail.", "The rest of the states lies in shells that aren't named, such as most elements' outer s, or in no orbital, as between the atoms. Most metals' empty p shells aren't projected on, so their neighbours' counts and shares take in part of that weight.", "The empty d shell of Ca is projected on for the shares, and not for the counts.", "The d shell of Ca is wide enough to take in part of the neighbours' states, so its weight at the Fermi level can be too high."], "caution": "The crystal's structure or ground state is in some doubt; see the notes after the results.", "values": {"filled_shells": {"Ga 4s": {"electrons_per_atom": 1.5, "centre_eV": -5.99, "lower_mark_eV": -7.6, "upper_mark_eV": -3.0}, "Ga 4p": {"electrons_per_atom": 3.2, "centre_eV": -1.4, "lower_mark_eV": -4.0, "upper_mark_eV": -0.3}, "Si 3p": {"electrons_per_atom": 4.2, "centre_eV": -1.52, "lower_mark_eV": -2.6, "upper_mark_eV": -0.7}}, "states_at_the_fermi_level_per_eV_per_atom": 0.63, "mean_states_per_eV_per_atom_in_ranges_from_the_fermi_level": {"−1.5 to 0 eV": 0.66, "−0.3 to 0 eV": 0.58, "0 to 0.3 eV": 0.83, "0 to 1.5 eV": 0.54}, "shares_at_the_fermi_level_percent": {"Ca 3d": 47, "Ga 4p": 34, "Si 3p": 7, "the rest": 11}, "states_at_the_fermi_level_per_eV_per_atom_of_its_element": {"Ca 3d": 0.47, "Ga 4s": 0.007, "Ga 4p": 0.87, "Si 3p": 0.37}}, "structure": {"cell": {"a": 7.845, "c": 14.626}, "sites": [["Ca", "4c", 0, 0, 0], ["Ca", "16l", 0.1796, 0.6796, 0.1439], ["Ga", "8h", 0.3899, 0.8899, 0], ["Si", "4a", 0, 0, 0.25]], "relaxed_in": "r²SCAN", "starting_structure": "a calculated one from the Alexandria database"}, "ground_state": {"method": "r²SCAN", "program": "our DFT code", "energy_above_hull_meV_per_atom": 46, "magnetic_order": "ferromagnetic", "kind_of_order_is_decided_in_this_method": false}, "notes_on_the_results": {"notes": ["Within 1.5 eV of the Fermi level the density of states, per eV and atom and averaged over about 0.1 eV, is highest (1.16) at the upper end of that range. Within 1.5 eV of the Fermi level it is lowest (0.21) at +0.65 eV.", "The remaining notes are on the crystal's structure and ground state.", "The magnetic order is undecided, since the lowest states are too close to rank with confidence. DFT often gives a metal weak moments that the real one lacks, so this one's may not be real."]}, "run_times": {"this_property": ["Our DFT code, r²SCAN single point with density of states, 8 runs (16 atoms, 10×10×10 k-mesh for the density of states, spin-polarised): from 74 s (5×5×5 k-mesh) to 4.0 min (8×8×8 k-mesh) on 16 vCPUs (AMD EPYC), summing to 19 min.", "Of these, the runs added for the analysis of the shells (methods run: r²SCAN) used 2.5 vCPU-hours.", "Of these, the runs added for the analysis of the Fermi level (methods run: r²SCAN) used 2.6 vCPU-hours.", "A calculation may also rest on runs that weren't added for it."]}}